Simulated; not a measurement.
{"formula": "Tl3Mg2USe6", "space_group": "C2/m", "property": "effective masses", "method": {"name": "r²SCAN+rVV10 without spin–orbit coupling or phonons, as the bare bands' conductivity masses, averaged over each edge's carriers at 300 K", "program": "The DFT code and BoltzTraP2 26.3.1"}, "notes": ["A carrier's mass is the harmonic mean over directions.", "The distance to the next band is the least at one k-point, among the states within 0.1 eV of the edge.", "The moments are held in their order, which a real crystal may have lost at 300 K. Another order, even of nearly the same energy, can halve or double a heavy mass.", "In reality an actinide's 5f bands are much changed by spin–orbit coupling and by correlation, which are left out, so the figures for any edge that is made of them are only a rough guide.", "The remaining notes are on the crystal's structure and ground state.", "A partly filled 5f shell has several states in r²SCAN, and a calculation can end in one that is up to 0.1 eV per atom above the lowest, with another gap and another ranking of the magnetic orders.", "The ground state's moments on uranium are the spins alone, without the orbital moments that spin–orbit coupling brings. The real moments on uranium, and their order, may be quite different, or they may vanish.", "r²SCAN puts the filled 5f levels of uranium too high and the empty ones too low, so the real gap may be much wider than r²SCAN's.", "r²SCAN+rVV10 can choose the wrong magnetic order, or give one to a crystal that really has none."], "caution": "Some of these results are doubtful; see the notes after them.", "structure": {"cell": {"a": 6.9, "b": 11.954, "c": 8.041, "beta": 106.56}, "sites": [["Tl", "2a", 0, 0, 0], ["Tl", "4g", 0, 0.333, 0], ["Mg", "4h", 0, 0.1667, 0.5], ["U", "2d", 0, 0.5, 0.5], ["Se", "4i", 0.235, 0, 0.7008], ["Se", "8j", 0.2323, 0.3342, 0.6988]], "relaxed_in": "r²SCAN+rVV10", "starting_structure": "a calculated one from the Alexandria database"}, "values": {"electron_mass_mₑ": 4.8, "electron_masses_by_direction_mₑ": {"at 3° from a": 3.1, "along b": 3.9, "at 3° from the normal to the ab plane": 25}, "electron_density_of_states_mass_mₑ": 6.1, "effective_density_of_conduction_states_at_300_K_per_cm3": 3.8e+20, "distance_to_the_next_conduction_band_of_its_spin_eV": 0.02, "hole_mass_mₑ": 0.95, "hole_masses_by_direction_mₑ": {"normal to the ab plane": 0.42, "along a": 2.4, "along b": 2.7}, "hole_density_of_states_mass_mₑ": 1.5, "effective_density_of_valence_states_at_300_K_per_cm3": 4.4e+19, "distance_to_the_next_valence_band_of_its_spin_eV": 0.14}, "ground_state": {"method": "r²SCAN+rVV10", "program": "dft", "energy_above_hull_meV_per_atom": 0, "magnetic_order": "antiferromagnetic"}, "notes_on_the_results": {"notes": ["The magnetic cell is twice as large as the crystal's primitive cell. That folds the bands, so the next band can be the same one, brought from another wavevector."], "on_the_method": {"known_error": "We have no test on magnets or on bands as narrow as its electrons', whose masses depend strongly on the functional, and whose real carriers often hop as small polarons."}}, "run_times": {"this_property": ["r²SCAN+rVV10 single point with band energies, 5 runs (24 atoms, 80 k-points, spin-polarised): from 56 s (bands at 34 k-points) to 8.7 min (bands at 320 k-points) on 16 vCPUs, summing to 24 min.", "BoltzTraP2, band interpolation and Boltzmann transport (24 atoms, 20 bands, 476 irreducible k-points): 7 s on 4 vCPUs (AMD EPYC).", "Together these used 6.5 vCPU-hours."]}}